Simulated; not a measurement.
{"formula": "Na3VO2S2", "space_group": "Pbca", "property": "spin–orbit splittings at the band edges", "method": {"name": "r²SCAN with spin–orbit coupling", "program": "dft", "known_error": "In our tests on 11 semiconductors with no atom heavier than tellurium, r²SCAN's split-off energies were typically 5% under the measured ones (in Carrier and Wei, arXiv:cond-mat/0403409), while its gaps are usually too narrow, and its spin splittings have had only one test against measurement (Sakano et al., arXiv:1205.3005)."}, "notes": ["The bands, and so the gap, were made self-consistent with spin–orbit coupling, with no atom moved.", "The crystal has an inversion, which with time reversal keeps every level twofold, so no band's spins are split.", "Coordinates of k are in the reciprocal axes of the conventional cell.", "The remaining notes are on the crystal's structure and ground state.", "In a chromate or an alkali metal's vanadate, the gap in r²SCAN can be too wide, as four were by 15 to 23% in our tests."], "values": {"r²SCAN_gap_without_the_coupling_eV": 2.6, "r²SCAN_gap_with_the_coupling_eV": 2.59, "valence_top_at": "near k = (0.46, 0, 0)", "conduction_bottom_at": "near k = (0.17, 0, 0)", "valence_spin_splitting_meV": 0, "valence_spin_splitting_coefficient_α_eV_Å": 0, "conduction_spin_splitting_meV": 0, "conduction_spin_splitting_coefficient_α_eV_Å": 0}, "structure": {"cell": {"a": 5.91, "b": 17.563, "c": 11.61}, "sites": [["Na", "8c", 0.1391, 0.0485, 0.1713], ["Na", "8c", 0.2117, 0.7383, 0.1221], ["Na", "8c", 0.2391, 0.5995, 0.8721], ["V", "8c", 0.1645, 0.1117, 0.4415], ["O", "8c", 0.118, 0.6153, 0.0628], ["O", "8c", 0.2422, 0.5385, 0.3619], ["S", "8c", 0.205, 0.7186, 0.3714], ["S", "8c", 0.2309, 0.6018, 0.6236]], "relaxed_in": "r²SCAN", "starting_structure": "a measured one from the Crystallography Open Database"}, "ground_state": {"method": "r²SCAN", "program": "dft", "energy_above_hull_meV_per_atom": 0, "magnetic_order": "none"}, "notes_on_the_results": {"notes": ["Without the coupling, neither edge is a threefold level that lies clear of the other bands, so no split-off energy is given."]}, "run_times": {"this_property": ["r²SCAN+SOC single point with band energies (64 atoms, 8 k-points, with a search for the band edges over many further k-points): 69 s on 16 vCPUs (AMD EPYC)."]}}